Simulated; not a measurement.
{"formula": "La3Ni8Ga", "space_group": "R3m", "property": "orbital make-up of the electronic states", "method": {"name": "r²SCAN, with Löwdin's projections of the states", "program": "our DFT code", "known_error": "In our tests on 61 crystals, our DFT code and VASP agreed within 0.05 eV on a centre and 1 point on a share nine times in ten, but another choice of orbitals often changes a share by 10 to 60% of itself, and typically moves a centre by 0.1 eV, or by 0.3 for an early metal's d and 0.7 for a metal's p."}, "notes": ["Our DFT code projects the states on free atoms' orbitals, made orthogonal by Löwdin's method, and our own script averages over energy, so counts and shares are approximate.", "A shell's centre is the mean energy of the middle 80% of its filled states, over all its element's atoms, and its marks are the means around their 10% and 90% points. Its count includes its share of the bonds, so a formally empty shell has one too.", "Energies are from the Fermi level, and states are counted down to −12 eV, or −17 for La 5d, Ga 4s and Ga 4p. A shell may have gaps between its marks, so its centre is a mean and needn't be a level. Weight in a distant band can pull a mark far out, and the centre too.", "Densities of states are of both spins, and are converged to about 5%, except beside narrow peaks and in dips. Those at the Fermi level are averaged over about 0.1 eV, so beside a steep edge they take in its tail.", "The rest of the states lies in shells that aren't named, such as most elements' outer s, or in no orbital, as between the atoms. Most metals' empty p shells aren't projected on, so their neighbours' counts and shares take in part of that weight.", "The d shell of La is wide enough to take in part of the neighbours' states, so its weight in the filled states and at the Fermi level can be too high.", "The f shell of La is empty in the free atom, so its count is mixed in from other states, and its weight in the filled states and at the Fermi level depends much on the projection."], "structure": {"cell": {"a": 5.074, "c": 24.833}, "sites": [["La", "3a", 0, 0, 0], ["La", "3a", 0, 0, 0.1287], ["La", "3a", 0, 0, 0.5171], ["Ni", "3a", 0, 0, 0.3166], ["Ni", "3a", 0, 0, 0.8177], ["Ni", "9b", 0.1681, 0.8319, 0.3985], ["Ni", "9b", 0.1678, 0.8322, 0.9034], ["Ga", "3a", 0, 0, 0.643]], "relaxed_in": "r²SCAN", "starting_structure": "a calculated one from the Alexandria database"}, "values": {"filled_shells": {"La 5d": {"electrons_per_atom": 2.6, "centre_eV": -2.93, "lower_mark_eV": -5.4, "upper_mark_eV": -1.0}, "La 4f": {"electrons_per_atom": 0.3, "centre_eV": -1.91, "lower_mark_eV": -3.4, "upper_mark_eV": -0.6}, "Ni 3d": {"electrons_per_atom": 8.8, "centre_eV": -1.88, "lower_mark_eV": -3.1, "upper_mark_eV": -0.8}, "Ga 4s": {"electrons_per_atom": 1.3, "centre_eV": -6.51, "lower_mark_eV": -8.6, "upper_mark_eV": -1.8}, "Ga 4p": {"electrons_per_atom": 2.2, "centre_eV": -3.34, "lower_mark_eV": -8.5, "upper_mark_eV": -0.8}}, "states_at_the_fermi_level_per_eV_per_atom": 0.59, "mean_states_per_eV_per_atom_in_ranges_from_the_fermi_level": {"−1.5 to 0 eV": 1.68, "−0.3 to 0 eV": 0.63, "0 to 0.3 eV": 0.66, "0 to 1.5 eV": 0.62}, "shares_at_the_fermi_level_percent": {"Ni 3d": 58, "La 5d": 17, "Ga 4p": 8, "La 4f": 2, "Ga 4s": 1, "the rest": 14}, "states_at_the_fermi_level_per_eV_per_atom_of_its_element": {"La 5d": 0.41, "La 4f": 0.054, "Ni 3d": 0.52, "Ga 4s": 0.036, "Ga 4p": 0.58}}, "ground_state": {"method": "r²SCAN", "program": "our DFT code", "energy_above_hull_meV_per_atom": 77, "magnetic_order": "none"}, "notes_on_the_results": {"notes": ["Within 1.5 eV of the Fermi level the density of states, per eV and atom and averaged over about 0.1 eV, is highest (3.93) at −1.25 eV. It stays above half of that from −2.73 to −0.83 eV, which reaches beyond those 1.5 eV. Within 1.5 eV of the Fermi level it is lowest (0.47) at +1.40 eV."]}, "run_times": {"this_property": ["Our DFT code, r²SCAN single point with density of states (12 atoms, 8×8×8 k-mesh, 15×15×15 k-mesh for the density of states): 2.1 min on 16 vCPUs (Intel Xeon)."]}}